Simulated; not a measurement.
{"formula": "RbAg2BiBr6", "space_group": "R3", "property": "orbital make-up of the electronic states", "method": {"name": "r²SCAN+rVV10, with Löwdin's projections of the states", "program": "our DFT code", "known_error": "In our tests on 61 crystals, our DFT code and VASP agreed within 0.05 eV on a centre and 1 point on a share nine times in ten, but another choice of orbitals often changes a share by 10 to 60% of itself, and typically moves a centre by 0.1 eV, or by 0.3 for an early metal's d and 0.7 for a metal's p."}, "notes": ["Our DFT code projects the states on free atoms' orbitals, made orthogonal by Löwdin's method, and our own script averages over energy, so counts and shares are approximate.", "A shell's centre is the mean energy of the middle 80% of its filled states, over all its element's atoms, and its marks are the means around their 10% and 90% points. Its count includes its share of the bonds, so a formally empty shell has one too.", "Energies are from the valence-band top, and states are counted down to −12 eV, or −17 for Rb 4p, Bi 6s, Bi 6p and Br 4p. A shell may have gaps between its marks, so its centre is a mean and needn't be a level. Weight in a distant band can pull a mark far out, and the centre too.", "The shares of the highest filled and the lowest empty state are means over any states that are degenerate with them. Those within 0.3 eV can differ, since a flatter band nearby can outweigh that state.", "These states are calculated without spin–orbit coupling, which would split Bi 6p, Br 4p and Rb 4p.", "The remaining notes are on the crystal's structure and ground state.", "r²SCAN+rVV10 puts Cu's and Ag's filled d levels too high, so such a compound's gap is typically 1 to 2 eV too narrow, and can close.", "With spin–orbit coupling a gap in r²SCAN+rVV10 is usually too narrow, so it needn't be nearer the real one than the gap without."], "caution": "Some of these results are doubtful; see the notes after them.", "values": {"filled_shells": {"Rb 4p": {"electrons_per_atom": 6.0, "centre_eV": -10.23, "lower_mark_eV": -10.3, "upper_mark_eV": -10.2}, "Ag 4d": {"electrons_per_atom": 9.9, "centre_eV": -2.37, "lower_mark_eV": -3.6, "upper_mark_eV": -0.9}, "Bi 6s": {"electrons_per_atom": 2.0, "centre_eV": -10.33, "lower_mark_eV": -13.3, "upper_mark_eV": -4.2}, "Bi 6p": {"electrons_per_atom": 2.0, "centre_eV": null, "lower_mark_eV": null, "upper_mark_eV": -2.5}, "Br 4p": {"electrons_per_atom": 5.5, "centre_eV": -2.52, "lower_mark_eV": -4.2, "upper_mark_eV": -1.0}}, "shares_within_0.3_eV_of_the_valence_band_top_percent": {"Br 4p": 59, "Ag 4d": 40, "the rest": 1}, "shares_within_0.3_eV_of_the_conduction_band_bottom_percent": {"Bi 6p": 41, "Br 4p": 18, "Bi 6s": 1, "the rest": 40}, "shares_of_the_highest_filled_state_percent": {"Br 4p": 60, "Ag 4d": 39, "the rest": 1}, "shares_of_the_lowest_empty_state_percent": {"Bi 6p": 29, "Br 4p": 12, "Bi 6s": 2, "the rest": 57}}, "structure": {"cell": {"a": 7.425, "c": 20.031}, "sites": [["Rb", "3a", 0, 0, 0], ["Ag", "3a", 0, 0, 0.1981], ["Ag", "3a", 0, 0, 0.7232], ["Bi", "3a", 0, 0, 0.5318], ["Br", "9b", 0.0034, 0.3466, 0.4597], ["Br", "9b", 0.0991, 0.7606, 0.2889]], "relaxed_in": "r²SCAN+rVV10", "starting_structure": "a calculated one from the Alexandria database"}, "ground_state": {"method": "r²SCAN+rVV10", "program": "our DFT code", "energy_above_hull_meV_per_atom": 35, "magnetic_order": "none"}, "notes_on_the_results": {"notes": ["Part of Bi 6p lies far down, among the s bands, which pull its lower mark down to −12.9 eV, and can pull its centre too, which comes out at −4.72 eV, so neither is given as a value.", "The highest energy at which Rb 4p holds most of the states is −10.15 eV, and the next band begins 5.40 eV above that.", "The rest of the states lies in shells that aren't named, such as most elements' outer s, or in no orbital, as between the atoms. At the conduction-band bottom it is so large that the named shells are a poor description. Most metals' empty p shells aren't projected on, so their neighbours' counts and shares take in part of that weight."]}, "run_times": {"this_property": ["Our DFT code, r²SCAN+rVV10 single point with density of states (10 atoms, 4×4×4 k-mesh, 9×9×9 k-mesh for the density of states): 64 s on 16 vCPUs (Intel Xeon)."]}}